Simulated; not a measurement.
{"formula": "Ba6Zn2P", "space_group": "P2_1/c", "property": "Bader charges", "method": {"name": "r²SCAN, with Bader's analysis of the density", "program": "our DFT code", "known_error": "In our tests on over 100 crystals, our DFT code's and VASP's mean charges of an element differed by 0.01 e in the median, and by about 0.3 e at most, in perchlorates, where our DFT code's match a calculation with all the electrons."}, "notes": ["A Bader charge is not an oxidation state: in a salt it's usually smaller, and in an alloy it also counts how the atoms share the space.", "Our own script averages the atoms' charges, and gives any maximum of the density on a bond between two like atoms of a non-metal or metalloid to those atoms."], "caution": "Some of these results are doubtful; see the notes after them.", "values": {"mean_charges_e": null}, "structure": {"cell": {"a": 7.983, "b": 8.819, "c": 14.319, "beta": 122.48}, "sites": [["Ba", "4e", 0.1064, 0.0437, 0.2422], ["Ba", "4e", 0.2406, 0.6943, 0.0675], ["Ba", "4e", 0.381, 0.1853, 0.0669], ["Zn", "4e", 0.3031, 0.0966, 0.7544], ["P", "2a", 0, 0, 0]], "relaxed_in": "r²SCAN", "starting_structure": "a calculated one from the Alexandria database"}, "ground_state": {"method": "r²SCAN", "program": "our DFT code", "energy_above_hull_meV_per_atom": 59, "magnetic_order": "ferrimagnetic"}, "notes_on_the_results": {"notes": ["A run for this analysis departs from the ground state's: a moment differs by 0.28 μB. So one of the two isn't converged, or they are in different states. For that reason its figures, which follow, don't count as the crystal's values.", "Bader charges, in e, as each element's mean: Ba +0.95, Zn −1.74 and P −1.95.", "The density has maxima away from the nuclei, whose 0.27 electrons per formula unit belong to no atom.", "The atoms' regions have mean volumes, in Å³, of: Ba 42.3, Zn 60.8 and P 41.5.", "The remaining notes are on the crystal's structure and ground state.", "Only some starts reach its moments, and DFT often gives such a metal moments that the real one lacks, so this one's may not be real.", "In its magnetic order, a distortion shifts atoms by up to 0.02 Å, which is averaged out in the structure that is given."]}, "run_times": {"this_property": ["Our DFT code, r²SCAN single point with Bader charges (18 atoms, 120 k-points, spin-polarised): 83 min on 16 vCPUs (Intel Xeon)."]}}